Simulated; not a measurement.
{"material": "amorphous Si₈₃Zr₁₇ oxynitride with 76% N", "family": "silicate glasses and oxynitrides", "design": {"base": "Si", "second": "Zr", "second_percent": 17, "third": null, "third_percent": 0, "fourth": null, "fourth_percent": 0, "nitrogen": 76}, "nominal_atomic_percent": {"N": 44.97, "O": 14.2, "Si": 33.89, "Zr": 6.94}, "method": "The learned potential PET-MAD-S 1.6 cooled 6 melts of about 98 atoms (starting temperature 3700 to 4000 K) at 82 to 88 K/ps, with its pressure corrected to DFT's, to 45% of their starting temperature, and then to 300 K in a few ps. r²SCAN+rVV10 then relaxed each glass's atoms and volume at 0 K. Springs kept the hot anions from pairing. So fast a quench leaves more disorder than a real glass has, and the composition may really crystallise or unmix. VASP then calculated the cells in r²SCAN+rVV10 at one k-point, without spin. A cell counts as relaxed if no force is over 0.15 eV/Å. A learned potential proposes how the ions follow a strain or a field, and directions in which it slides are pinned. That can leave one cell's modulus a fifth too high. The moduli are Voigt's averages, an upper bound. Neighbours are counted within 1.32 times the cation's usual distance to its three nearest anions, and their means are over the cations. The mean bond length averages each kind of bond's median. The formation energy is from the elements' crystals and molecules, whose runs had their own cutoff and k-meshes, with no correction. The electrons' responses are plain r²SCAN's. The spectrum is of independent electrons on a finer mesh, with the empty bands raised by HSE06's shift. Tauc's line is fitted where α is 30,000 to 200,000 per cm, and no gap is given where it ends well below the cells' lowest transitions. The index is at 633 nm, from ε∞ in a finite field, with that spectrum's dispersion.", "check_against_measurements": {"summary": "Against measurements on dense films and bulk glasses of oxides and oxynitrides, this method's mean error, and its root-mean-square error in a change, were: density 1% low and 5% (45 cases); Young's modulus 18% low and 21% (29 cases); index 1% high and 3% (34 cases); dielectric constant κ 3% low and 37% (76 cases); Tauc gap 13% low and 23% (31 cases, and 1 with no value). Over amorphous materials of all sorts, they were 1% high and 2% for 50 bond lengths, and 1% high and 13% for 53 coordination numbers. No formation energy or thermal conductivity was compared.", "properties": {"density": {"bar": "met", "least_change_taken_as_resolved": "12%"}, "Young's modulus": {"bar": "missed, with an error in a change of 21% (23% among films), against a bar of 11% and 64% for predicting no change", "least_change_taken_as_resolved": "26%"}, "refractive index": {"bar": "missed, with an error in a change of 4.1% among films, against a bar of 3.5% and 19% for predicting no change", "least_change_taken_as_resolved": "7%"}, "dielectric constant κ": {"bar": "missed, with an error in a change of 37% (45% among films), against a bar of 15% and 90% for predicting no change", "least_change_taken_as_resolved": "45%"}, "Tauc gap": {"bar": "missed, with an error in a change of 23%, against a bar of 9% and 39% for predicting no change", "least_change_taken_as_resolved": "26%"}, "mean bond length": {"bar": "missed, with an error in a change of 2.7% among films, against a bar of 2% and 22% for predicting no change", "least_change_taken_as_resolved": "4%"}, "mean coordination number": {"bar": "missed, with an error in a change of 13% (15% among films), against a bar of 10% and 69% for predicting no change", "least_change_taken_as_resolved": "17%"}}}, "density_g_per_cm3": {"mean": 3.418, "standard_error": 0.027, "cells": 6}, "youngs_modulus_gpa": {"mean": 185.174, "standard_error": 3.659, "cells": 6}, "refractive_index": {"mean": 2.062, "standard_error": 0.014, "cells": 4}, "static_dielectric_constant": {"mean": 10.042, "standard_error": 0.203, "cells": 4}, "tauc_gap_ev": {"mean": 3.788, "standard_error": 0.131, "cells": 4}, "mean_coordination": {"mean": 4.288, "standard_error": 0.022, "cells": 6}, "mean_bond_length_angstrom": {"mean": 1.82, "standard_error": 0.005, "cells": 6}, "formation_energy_ev_per_atom": {"mean": -1.585, "standard_error": 0.01, "cells": 6}, "reuss_lower_bound_on_youngs_modulus_gpa": 174.784, "neighbours": {"N": {"Si": {"number": 2.477, "median_distance_angstrom": 1.732}, "Zr": {"number": 0.678, "median_distance_angstrom": 2.194}}, "O": {"Si": {"number": 1.738, "median_distance_angstrom": 1.648}, "Zr": {"number": 0.595, "median_distance_angstrom": 2.144}}, "Si": {"N": {"number": 3.286, "median_distance_angstrom": 1.732}, "O": {"number": 0.734, "median_distance_angstrom": 1.648}}, "Zr": {"N": {"number": 4.366, "median_distance_angstrom": 2.194}, "O": {"number": 1.22, "median_distance_angstrom": 2.144}}}, "spectrum": {"note": "Near and below the gap it includes the defect states that so fast a quench leaves.", "photon_energy_ev": [2.8, 3.3, 3.8, 4.3, 4.8, 5.3, 5.8, 6.3, 6.8], "epsilon_2": [0.0, 0.0, 0.061, 0.242, 0.788, 1.465, 2.007, 2.261, 2.625]}, "notes_on_the_results": {"remarks": ["HSE06's highest filled and lowest empty levels at Γ, which may be a defect's, lie 3.73, 3.57, 3.94, 4.19 eV apart in the cells. It puts the six levels on each side of the gap 0.96 eV further apart, on average, than r²SCAN does.", "Tauc's line is fitted to the cells' mean r²SCAN spectrum of independent electrons, raised by that much, where α is 30,000 to 200,000 cm⁻¹. α first reaches 10,000 cm⁻¹ at 4.00 eV and 100,000 cm⁻¹ at 5.00 eV.", "The cells' own indices are 2.091, 2.069, 2.064, 2.024, and those cells' mean density is 3.415 g/cm³."]}, "run_times": ["melt and quench on the learned potential PET-MAD-S 1.6 (with VASP's single points, to correct its pressure), 6 runs (98 atoms): 4,799 to 6,306 s each on 4 vCPUs (AMD EPYC).", "r²SCAN+rVV10 relaxation in VASP, 6 runs (98 atoms): 204 to 442 s each on 16 vCPUs (AMD EPYC, Intel Xeon).", "r²SCAN response to a field in VASP, 4 runs (98 atoms): 706 to 1,336 s each on 16 vCPUs (AMD EPYC, Intel Xeon).", "r²SCAN+rVV10 force constants in VASP, 4 runs (98 atoms): 330 to 584 s each on 16 vCPUs (AMD EPYC).", "r²SCAN+rVV10 elastic constants in VASP, 6 runs (98 atoms): 629 to 1,183 s each on 16 vCPUs (AMD EPYC).", "HSE06 levels in VASP, 4 runs (98 atoms): 86 to 230 s each on 16 vCPUs (AMD EPYC).", "r²SCAN optical spectrum in VASP, 4 runs (98 atoms): 420 to 668 s each on 16 vCPUs (AMD EPYC, Intel Xeon)."]}